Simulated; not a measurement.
{"formula": "Mg3ZnSn2", "space_group": "Ibam", "property": "orbital make-up of the electronic states", "method": {"name": "r²SCAN, with Löwdin's projections of the states", "program": "our DFT code", "known_error": "In our tests on 61 crystals, our DFT code and VASP agreed within 0.05 eV on a centre and 1 point on a share nine times in ten, but another choice of orbitals often changes a share by 10 to 60% of itself, and typically moves a centre by 0.1 eV, or by 0.3 for an early metal's d and 0.7 for a metal's p."}, "notes": ["Our DFT code projects the states on free atoms' orbitals, made orthogonal by Löwdin's method, and our own script averages over energy, so counts and shares are approximate.", "A shell's centre is the mean energy of the middle 80% of its filled states, over all its element's atoms, and its marks are the means around their 10% and 90% points. Its count includes its share of the bonds, so a formally empty shell has one too.", "In our tests against measurement (in arXiv:1505.05245 and arXiv:2007.11150), r²SCAN put the d states of Zn and Cd 1.6 to 3.2 eV too high.", "Energies are from the Fermi level, and states are counted down to −17 eV. A shell may have gaps between its marks, so its centre is a mean and needn't be a level. Weight in a distant band can pull a mark far out, and the centre too.", "Densities of states are of both spins, and are converged to about 5%, except beside narrow peaks and in dips. Those at the Fermi level are averaged over about 0.1 eV, so beside a steep edge they take in its tail.", "The rest of the states lies in shells that aren't named, such as most elements' outer s, or in no orbital, as between the atoms. Most metals' empty p shells aren't projected on, so their neighbours' counts and shares take in part of that weight.", "These states are calculated without spin–orbit coupling, which would split Sn 5p.", "The remaining notes are on the crystal's structure and ground state.", "r²SCAN puts grey tin, the reference for Sn, about 0.1 eV per atom too far below white tin, the metal (against the real difference in Mehl et al., arXiv:2010.07168). So a metal's formation energy can be about 0.1 eV too high for each Sn atom, as our fit to measured intermetallics also finds, with a wide scatter. That changes its energy above the hull only where elemental Sn is a competing phase."], "structure": {"cell": {"a": 5.959, "b": 14.329, "c": 6.375}, "sites": [["Mg", "4a", 0, 0, 0.25], ["Mg", "8j", 0.2471, 0.1694, 0], ["Zn", "4b", 0.5, 0, 0.25], ["Sn", "8j", 0.2402, 0.3707, 0]], "relaxed_in": "r²SCAN", "starting_structure": "a calculated one from the Alexandria database"}, "values": {"filled_shells": {"Zn 3d": {"electrons_per_atom": 10.0, "centre_eV": -7.77, "lower_mark_eV": -8.1, "upper_mark_eV": -7.5}, "Sn 5s": {"electrons_per_atom": 1.8, "centre_eV": -7.67, "lower_mark_eV": -9.3, "upper_mark_eV": -3.6}, "Sn 5p": {"electrons_per_atom": 4.2, "centre_eV": -2.65, "lower_mark_eV": -5.2, "upper_mark_eV": -0.7}}, "states_at_the_fermi_level_per_eV_per_atom": 0.28, "mean_states_per_eV_per_atom_in_ranges_from_the_fermi_level": {"−1.5 to 0 eV": 0.33, "−0.3 to 0 eV": 0.29, "0 to 0.3 eV": 0.27, "0 to 1.5 eV": 0.31}, "shares_at_the_fermi_level_percent": {"Sn 5p": 59, "Sn 5s": 3, "Zn 3d": 1, "the rest": 38}, "states_at_the_fermi_level_per_eV_per_atom_of_its_element": {"Zn 3d": 0.011, "Sn 5s": 0.022, "Sn 5p": 0.49}}, "ground_state": {"method": "r²SCAN", "program": "our DFT code", "energy_above_hull_meV_per_atom": 102, "magnetic_order": "none"}, "notes_on_the_results": {"notes": ["Within 1.5 eV of the Fermi level the density of states, per eV and atom and averaged over about 0.1 eV, is highest (0.47) at the lower end of that range. Within 1.5 eV of the Fermi level it is lowest (0.25) at +0.50 eV."]}, "run_times": {"this_property": ["Our DFT code, r²SCAN single point with density of states (12 atoms, 7×7×7 k-mesh, 12×12×12 k-mesh for the density of states): 42 s on 16 vCPUs (AMD EPYC)."]}}